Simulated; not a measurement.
{"formula": "Cu2InAlS4", "space_group": "I-42m", "property": "point defect", "of": {"defect": "N on S's site"}, "method": {"name": "r²SCAN supercell at one k-point, searched from several starting structures in PBEsol, corrected for its size, and set against HSE06's band edges", "program": "VASP 6.6.1, with our DFT code for the band edges and the permittivity, and pydefect 0.10.1 for the correction", "known_error": "Twenty-four acceptors' levels were 0.26 eV from measured ones on average, and mostly too deep, and localised holes were up to 0.8 eV too deep; formation energies were 0.5 eV off for Schottky and Frenkel pairs, nearly all in halides, and a like calculation of neutral oxygen vacancies was 0.8 eV off."}, "notes": ["Charges from +1 to −1 were calculated, in a supercell of 48 atoms whose images lie 10.1 Å apart. There, at one mean-value k-point, away from Γ, VASP relaxed six defect structures with PBEsol, and then, with r²SCAN, the best at each charge that the defect held. A relaxation stops, often at its first step in the second functional, once it is predicted to gain under 4 meV more in the first or 8 meV in the second, and that gain is counted. One that runs out of steps may have up to 50 meV left. The size correction (after Kumagai and Oba) uses a static permittivity of 8.7 to 9.8 by axis.", "N₂ is taken as no richer than at 1000 K and 1 bar, and all else is at 0 K.", "Only the nearest neighbours are listed, so longer bonds may be left out.", "The remaining notes are on the crystal's structure and ground state.", "r²SCAN puts Cu's and Ag's filled d levels too high, so such a compound's gap is typically 0.6 to 1.1 eV too narrow, and can close."], "values": {"host_band_gap_eV": 1.76, "stable_charges": [0, -1], "further_charges_may_be_stable": true, "transition_levels": [{"charges": "0/-1", "above_valence_band_eV": 0.67, "below_conduction_band_eV": 1.09, "kind": "hole localised at the defect"}], "formation_energy_with_fermi_level_at_valence_band_top_eV": {"0": 2.47, "-1": 3.14}, "formation_energy_with_fermi_level_in_mid_gap_eV": 2.26, "growth_for_these_energies": {"favours_the_defect": "most", "chemical_potentials_from_elements_at_0_K_eV": {"N": -1.03, "S": -0.83}, "in_equilibrium_with": ["elemental Cu", "N₂ gas at 1000 K and 1 bar", "solid CuInS₂ from the Materials Project", "solid AlN from the Materials Project"]}, "unpaired_electrons": {"0": 1, "-1": 0}, "capture_of_a_carrier": {"charge_before": 0, "captures": "electron", "zero_phonon_line_eV": 1.09, "relaxation_energy_eV": 0.17, "mean_phonon_energy_meV": 39, "huang_rhys_factor": 4.3, "classical_barrier_to_nonradiative_capture_eV": 1.27, "emission_peak_if_radiative_eV": 0.92, "emission_width_at_300_K_eV": 0.24}}, "structure": {"cell": {"a": 5.416, "c": 10.739}, "sites": [["Cu", "4d", 0, 0.5, 0.25], ["In", "2a", 0, 0, 0], ["Al", "2b", 0, 0, 0.5], ["S", "8i", 0.2325, 0.2325, 0.3689]], "relaxed_in": "r²SCAN", "starting_structure": "a calculated one from the Alexandria database"}, "ground_state": {"method": "r²SCAN", "program": "our DFT code", "energy_above_hull_meV_per_atom": 4, "magnetic_order": "none"}, "notes_on_the_results": {"notes": ["Aligned by the mean electrostatic potential, HSE06's valence-band top lies 0.76 eV below r²SCAN's, and its conduction-band bottom 0.08 eV above r²SCAN's, whose gap is 0.91 eV with the supercell's settings. Unless it is said below, a deep level stays put while those edges move, so its depth changes by that edge's shift.", "At the level (0/−1) the hole is localised on a pair of Cu that were 3.19 Å apart. Its energy is taken from the orbital that it empties, in the distorted cell with that orbital filled, since r²SCAN would spread it out, and moves with the valence-band top from r²SCAN to HSE06. It isn't known whether the defect can turn positive, since no starting structure put a second hole into the first one's distortion.", "At a charge of −1, it has 1 Al at 1.82 Å, 2 Cu at 1.98 Å and 1 In at 2.12 Å, where S had 1 Al at 2.27 Å, 2 Cu at 2.31 Å and 1 In at 2.49 Å. At a charge of 0 the defect has the localised hole. It is shared by two Cu, which close from 3.19 to 2.99 Å and hold 33% of its orbital each.", "These energies put the crystal 4 meV per atom above its competing phases of other formulas, which is within the functional's error, so it is taken as level with them, which narrows the chemical potentials' range or fixes them.", "At a charge of 0 the defect can capture an electron from the conduction-band bottom, which frees 1.09 eV. The atoms then move, by 2.1 amu^½ Å in mass-weighted distance, and give 0.17 eV to phonons, so the emission peaks at 0.92 eV. Of that relaxation, 0.08 eV is the correction for the cell's size, mostly for the ions' polarisation beyond it. The motion and its forces are only those within the cell. By the forces that set off that motion, the phonons' mean energy is 39 meV, and so the Huang–Rhys factor is 4.3. That makes the band 0.19 eV wide at half its height in the cold, and 0.24 eV at 300 K. The two states' parabolas cross 1.3 eV up, which is the classical barrier to capture without light. Any error in HSE06's gap passes into these energies. Stiff modes rule the phonons' mean energy, so the Huang–Rhys factor is a lower bound. In our tests in GaN, this method's emission peaks were 0.15 to 0.9 eV too low."]}, "run_times": {"this_property": ["Our DFT code, r²SCAN single point (8 atoms, 75 k-points): 8 s on 4 vCPUs (AMD EPYC).", "Our DFT code, HSE06 single point with band energies (8 atoms, 5×5×5 k-mesh, bands at 1 k-point): 44 s on 16 vCPUs (AMD EPYC).", "Our DFT code, r²SCAN single point with band energies (8 atoms, 147 k-points, bands at 4 k-points): 9 s on 4 vCPUs (AMD EPYC).", "Our DFT code, r²SCAN DFPT Γ-point phonons, permittivity and Born charges with their ground state (8 atoms, 147 k-points, 9×9×9 k-mesh for the density and further k-points of its own for the field's response): 49 s on 16 vCPUs (AMD EPYC).", "pydefect, finite-size charge corrections, 9 runs: 2 s each on 4 vCPUs (AMD EPYC), summing to 18 s.", "Its runs, timed or not, include those on the perfect crystal, and any on an element, but not those behind its hull of competing phases."]}}